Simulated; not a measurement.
{"formula": "Mn2V2O7", "space_group": "C2/m", "property": "barrier to an ion's migration", "of": {"ion": "Mn", "charge": 2, "mechanism": "vacancy", "path": "the easiest"}, "method": {"name": "r²SCAN+U (U = 1.7 eV on Mn and 1 eV on V) in a supercell, on paths from nudged elastic bands in the learned potential PET-OMat", "program": "The DFT code, with UPET 0.3.1 and ASE 3.30 for the paths", "known_error": "For doubly charged ions in magnets we have compared only two barriers with measurements, and r²SCAN+U was within the measured range for Co in CoO, and 0.4 eV above it for Ni in NiO, where half of that came from a saddle that ended in a higher electronic state."}, "notes": ["The barrier is the least energy, above the lowest form of one isolated vacancy, at which the hops that were found join into an endless path. The energy to make the vacancy, its binding to other defects, and zero-point motion are left out.", "The potential's own figures come from structures that the learned potential PET-OMat relaxed and DFT didn't. The potential was trained on PBE, and has no notion of charge.", "Within one search, any second potential only recalculates the energies, with no atom moved, and its figures aren't given here.", "The search follows a limited number of forms and hops, and can miss a lower path.", "Fixed settings of the search for hops, unless a run says otherwise: BFGS relaxes the defect's forms to 0.015 eV/Å or for 150 steps, whichever comes first. Each hop is first relaxed halfway along, in up to 5 of the roomiest ways past the atoms in between. Only hops that may bear on a barrier, and a few more, get a band, by one of those ways. Another way gets one only if its middle lies below that band's top, so a lower way can be missed. A band starts with 5 to 9 images between its ends, and has springs of 1 eV/Å² and the improved tangent. FIRE moves it to 0.3 eV/Å or for 25 steps, and then, with its top image climbing and looser limits for the others, to 0.04 eV/Å or for 80 steps. A band that passes a resting place is split there. A top image that hasn't settled is then moved on its own, by BFGS. A hop is given up if its ends relax to other places, if over 0.12 eV/Å is left on its top image, or if an atom jumps over 2.2 Å between images. In a larger cell BFGS relaxes each form and saddle to 0.01 eV/Å or for 110 steps, with a saddle kept from moving along its unstable mode, or along its band if none is found. It counts as lost there if its fastest atom's distance to one of its 4 nearest neighbours changes by over 0.3 Å. Any band still running 120 minutes into the search is stopped, and so is any relaxation at 180 minutes.", "Fixed settings of the denser bands in PET-OMat: up to 12 hops that still have no saddle, and may decide the easiest path or the barrier that was asked for, get such bands from two starts, and keep the lower. Those have 7 to 35 images between their ends, whatever number the run has set, and springs of 5 eV/Å². FIRE moves them whole for up to 250 steps, and only then do their top images climb, by BFGS. They are given up 220 minutes into the search, and in this potential the search's other two limits on time are 180 minutes longer than usual.", "Fixed settings of DFT's correction of a hop: it takes up to 10 quasi-Newton steps, which start from the potential's force constants and move no atom over 0.2 Å. They end once the next is predicted to change the energy by under 0.02 eV, or 0.06 after the last that is allowed, and that change is added. A saddle whose first forces reach 0.15 eV/Å (rms) is also tested by a step off it, if any step is left.", "The remaining notes are on the crystal's structure and ground state.", "In our tests on oxides of divalent Mn or Ni, the gap in r²SCAN with a U was mostly too narrow, by up to 1.8 eV.", "r²SCAN+U can choose the wrong magnetic order, or give one to a crystal that really has none."], "caution": "Some of these results are doubtful; see the notes after them.", "structure": {"cell": {"a": 6.583, "b": 8.743, "c": 4.983, "beta": 102.82}, "sites": [["Mn", "4g", 0, 0.311, 0], ["V", "4i", 0.2394, 0, 0.4013], ["O", "2c", 0, 0, 0.5], ["O", "4i", 0.4134, 0, 0.7189], ["O", "8j", 0.2324, 0.1624, 0.21]], "relaxed_in": "r²SCAN+U (U = 1.7 eV on Mn and 1 eV on V)", "starting_structure": "a measured one from the Crystallography Open Database"}, "values": {"barrier_eV": 0.98, "path_crosses_the_crystal": "along a", "hops_calculated_in_DFT": [{"between": "two Mn sites", "length_Å": 3.46, "direction": "in the ab plane", "saddle_above_the_lowest_form_eV": 0.98}], "neighbours_of_the_moving_ion": {"at_the_limiting_saddle": "3 O at 1.93 to 2.10 Å", "nearest_other_atom_there": "O at 2.80 Å", "nearest_O_there_had_they_not_moved": "1.27 to 2.96 Å", "nearest_O_when_it_is_on_its_lattice_site": "6 at 2.10 to 2.25 Å"}, "by_the_learned_potential_alone": {"barrier_without_size_correction_eV": null, "energies_along_the_limiting_hop_without_size_correction_eV": [0.07, 0.2, 0.41, 0.44, 0.73, 0.44, 0.34, 0.16, 0.01], "limiting_hop_bows_by_Å": 0.4}}, "ground_state": {"method": "r²SCAN+U", "program": "dft", "energy_above_hull_meV_per_atom": 0, "magnetic_order": "ferromagnetic"}, "notes_on_the_results": {"notes": ["The supercell has 55 atoms and repeats every 8.7 Å, with the crystal's lattice held. The vacancy is made by removing Mn²⁺, against a uniform background charge, so no polaron goes with it.", "In PET-OMat the perfect supercell is slightly unstable: relaxed from small random shifts, its atoms end up to 0.36 Å from their sites, and its energy falls by 1.7 meV per atom, or 0.09 eV in all. The hops are those of the distorted supercell, with one of each kind standing for the rest, though sites that should be alike differ by 0.07 eV.", "The barrier isn't corrected for the strain between the defect and its periodic copies, which is often worth 0.1 eV. The potential's correction, from a cell of 275 atoms (16.4 Å), wasn't applied, since its energies shift there against each other by up to 0.31 eV, which is more than strain would explain, so the cell's size may matter more than usual. With the larger cell's energies, the potential's own barrier would go from 0.73 to 1.04 eV. No elastic band was run there, and its forms and saddles were only relaxed again, so one of them may have turned into another. By a sum over point charges, the charge's interaction with its copies makes the barrier too high by about 0.9 eV divided by the static permittivity, which wasn't calculated.", "The supercell's net moment is 45.0 μB with the vacancy at rest, and 45.0 at the saddle, where the moving Mn has 3.9. Each was started from one pattern of spins, and other states of the spins or orbitals, which weren't searched, could shift the barrier.", "On the potential's vacancy and saddle, r²SCAN+U found forces of 0.97 eV/Å (rms). Relaxing them in r²SCAN+U moved atoms by up to 0.30 Å. That took 3 steps for the vacancy and 5 steps for the saddle.", "Of 7 candidate hops, the potential has a finished band for 3. With no correction for the cell's size, it has the limiting hop's top at 0.73 eV. The lowest hops that this calculation left to the potential are one of 3.30 Å along b, with its top at 1.12 eV; one of 4.98 Å along c, at 1.21 eV. Those with no finished band include one of 5.47 Å along ⟨110⟩, whose roughly relaxed middle lies at 2.50 eV.", "No barrier is given for all three directions, since DFT didn't settle the saddle in 10 steps from the learned potential's structure.", "The potential's own barrier has no value, since the top of a hop that may decide the barrier changes from 0.73 to 1.04 eV between supercells of 55 and 275 atoms. Taken as they stand, its energies give 0.73 eV in this supercell. PET-OMat learned the oxides and fluorides of Mn and V with a Hubbard U. PET-OMat takes no spins as input, and learned mostly from parallel ones.", "The remaining notes are on the crystal's structure and ground state.", "The gap depends on the magnetic order: on the k-points of the final runs in r²SCAN+U, an order with opposed spins at +0.5 meV per Mn has a gap about 0.3 eV wider than the given order's."]}, "run_times": {"this_property": ["The learned potential PET-OMat, relaxations and nudged elastic bands for a vacancy's hops, then single points of the smaller cell in MACE-MPA-0 (54 atoms, at least 3 paths, minima and saddles relaxed again with 274 atoms): 11 min on 16 vCPUs (AMD EPYC).", "The learned potential PET-OMat, finite-difference Hessian to precondition DFT's steps, 2 runs (54 atoms): 41 to 44 s each on 4 vCPUs (AMD EPYC).", "r²SCAN+U single point, 11 runs (54 atoms, 1 k-point, spin-polarised, charged cell): 19 to 50 s each on 4 vCPUs, summing to 7.0 min.", "Together these used 3.4 vCPU-hours."]}}